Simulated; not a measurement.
{"formula": "Ca5Pd2Sn", "space_group": "I4/mcm", "property": "Bader charges", "method": {"name": "r²SCAN, with Bader's analysis of the density", "program": "our DFT code", "known_error": "In our tests on over 100 crystals, our DFT code's and VASP's mean charges of an element differed by 0.01 e in the median, and by about 0.3 e at most, in perchlorates, where our DFT code's match a calculation with all the electrons."}, "notes": ["A Bader charge is not an oxidation state: in a salt it's usually smaller, and in an alloy it also counts how the atoms share the space.", "Our own script averages the atoms' charges, and gives any maximum of the density on a bond between two like atoms of a non-metal or metalloid to those atoms.", "Electrons between the atoms, as in an electride, count as an atom's unless the density has a maximum there.", "The values leave out spin–orbit coupling."], "caution": "The crystal's structure or ground state is in some doubt; see the notes after the results.", "structure": {"cell": {"a": 7.878, "c": 14.424}, "sites": [["Ca", "4c", 0, 0, 0], ["Ca", "16l", 0.1699, 0.6699, 0.137], ["Pd", "8h", 0.3765, 0.8765, 0], ["Sn", "4a", 0, 0, 0.25]], "relaxed_in": "r²SCAN", "starting_structure": "a calculated one from the Alexandria database"}, "values": {"mean_charges_e": {"Ca": 1.28, "Pd": -1.9, "Sn": -2.6}, "mean_basin_volumes_Å3": {"Ca": 16.9, "Pd": 38.6, "Sn": 61.9}}, "ground_state": {"method": "r²SCAN", "program": "our DFT code", "energy_above_hull_meV_per_atom": 6, "magnetic_order": "ferromagnetic", "kind_of_order_is_decided_in_this_method": false}, "notes_on_the_results": {"notes": ["The remaining notes are on the crystal's structure and ground state.", "The magnetic order is undecided, since no order with opposed spins was tried. DFT often gives a metal weak moments that the real one lacks, so this one's may not be real."]}, "run_times": {"this_property": ["Our DFT code, r²SCAN single point with Bader charges (16 atoms, 200 k-points, spin-polarised): 81 s on 16 vCPUs (AMD EPYC)."]}}